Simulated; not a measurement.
{"title": "The resistivity that dilute Mg adds to NiSi", "method": "Plane-wave PAW DFT in our DFT code, at 570 eV with a Fermi–Dirac smearing of 0.1 eV. In a small cell of 64 sites, r²SCAN relaxed each defect from one or more shaken starts with no symmetry, and the lowest end was searched for lower electronic and magnetic states in each functional but LAK, which is run without spin, and only where r²SCAN finds no moment. A moment that gains under 0.01 eV is dropped. That form, and up to two within 0.2 eV of it, were then relaxed with their symmetry held in a large cell of 192 sites at the crystal's own lattice, which chose between them. The resistivity is that of a lone defect in the infinite metal, to all orders in the large cell's self-consistent potential (on 3×3×3 k-points), and is averaged over its equivalent sites and orientations. One at.% is one defect for each 100 of the crystal's atoms. PBEsol, RPBE and LAK take the same structure, scaled to their own volume of the crystal. It's the cold, dilute limit, with no phonons, clusters or Kondo effect, and with no spin–orbit coupling unless that is named.", "our tests": "In our r²SCAN tests on about ten symmetric defects in six good metals, a denser mesh or a smearing of 0.04 eV changed the resistivity by at most 2%, and a cell of half the size by at most 4% (or 5% for one very weak scatterer). On 28 impurities' places, about twice as many fresh starts of the same kinds found nothing lower by more than about 0.01 eV, but other kinds of start often did. The functionals' spread is no bound on the error. Where H, B, C, N, O, F, P, S, Cl or Ar stands for a host atom, it was also searched from farther off that site. That found a lower form or pair at about one site in five, as their records say. Other guests had that search only in a few roomy hosts. About 600 of the searched sites also had a wider search in VASP, which led to a still lower form or pair at about 4% of them, so some of the rest probably have one too.", "lab check": "This method passed its lab check on elemental metals. The main method differed from the measured residual resistivities of 67 solutes and vacancies, in 12 elemental metals, by 30% on average, where our limit for passing is 35%. The 6 vacancies were off by a factor of 1.6 on average (5 too high), and the 12 solutes in cobalt by a factor of 1.6 on average (11 too low). The worst was a magnetic solute, too low by a factor of 4.9 in r²SCAN, but within a quarter in three other functionals. The main method differed from 6 less certain values, among them Ru's only two, by a factor of 2.3 on average. We found no measurement for Rh, Ir or a compound.", "host": {"formula": "NiSi", "structure": "MnP type", "space group": "Pnma (62)", "a, b and c in r²SCAN, Å": [5.112, 3.343, 5.573]}, "defects": [{"defect": "Mg on the Ni site", "the added resistivity in the dilute limit, in µΩ·cm per at.%, as a mean over directions": {"r²SCAN": 14.7, "PBEsol": 13.8, "RPBE": 13.7, "LAK": 15.2}, "the methods' range, as % of their mean": 10, "that resistivity along each axis, in r²SCAN": {"a": 11.0, "b": 14.9, "c": 18.2}, "that resistivity from the small cell, in r²SCAN": {"relaxed": 15.2, "with the host's atoms left on their sites": 16.4}, "the relaxed defect, in r²SCAN": {"nearest atoms' distances from it, Å (and those of their sites in the perfect crystal)": ["1 Si at 2.45 (2.22)", "2 Si at 2.52 (2.31)", "2 Si at 2.56 (2.42)", "1 Ni at 2.58 (2.62)", "1 Si at 2.61 (2.48)", "2 Ni at 2.62 (2.58)", "1 Ni at 2.73 (2.76)"], "largest move of a host atom, Å": 0.23, "distance from the site's middle, Å": 0.17, "swelling of the crystal at a fixed number of sites, Å³, from the stress": 10.3, "Bader charge, e": 1.59, "host atoms' median Bader charges, e": {"Ni": -0.52, "Si": 0.52}}, "search": {"starts": 1}}, {"defect": "Mg on the Si site", "the added resistivity in the dilute limit, in µΩ·cm per at.%, as a mean over directions": {"r²SCAN": 6.28, "PBEsol": 6.0, "RPBE": 6.2, "LAK": 6.39}, "the methods' range, as % of their mean": 6, "that resistivity along each axis, in r²SCAN": {"a": 4.93, "b": 7.27, "c": 6.65}, "that resistivity from the small cell, in r²SCAN": {"relaxed": 6.4, "with the host's atoms left on their sites": 5.7}, "the relaxed defect, in r²SCAN": {"nearest atoms' distances from it, Å (and those of their sites in the perfect crystal)": ["2 Ni at 2.43 (2.21)", "1 Ni at 2.48 (2.39)", "2 Ni at 2.49 (2.35)", "1 Ni at 2.58 (2.55)", "2 Si at 2.73 (2.72)", "1 Si at 2.98 (3.05)", "1 Si at 3.01 (3.06)"], "largest move of a host atom, Å": 0.22, "distance from the site's middle, Å": 0.19, "swelling of the crystal at a fixed number of sites, Å³, from the stress": 4.0, "Bader charge, e": 1.59, "host atoms' median Bader charges, e": {"Ni": -0.52, "Si": 0.52}}, "search": {"starts": 1}}], "where it sits": {"about": "Each place's energy over the lowest one's, in eV, with any host atom that it replaces returned to the crystal. Vibrations are left out, and this doesn't say how much dissolves. The energies depend on the host's chemical potentials, and are given at the two outer bounds, where one of its own point defects costs nothing. A compound that forms a second phase first can stop an eV or more short of either. A functional is left out if those defects lack it, or if in it they would form by themselves. A place that is lowest at both bounds is lowest at any composition, and otherwise these don't settle it.", "at the bound that is rich in Ni": {"on the Ni site": {"r²SCAN": 3.58, "PBEsol": 3.47, "RPBE": 3.17}, "on the Si site": {"r²SCAN": 0.0, "PBEsol": 0.0, "RPBE": 0.0}}, "at the bound that is rich in Si": {"on the Ni site": {"r²SCAN": 0.0, "PBEsol": 0.0, "RPBE": 0.0}, "on the Si site": {"r²SCAN": 0.63, "PBEsol": 0.66, "RPBE": 0.58}}, "halfway between those": {"on the Ni site": {"r²SCAN": 1.48, "PBEsol": 1.4, "RPBE": 1.3}, "on the Si site": {"r²SCAN": 0.0, "PBEsol": 0.0, "RPBE": 0.0}}}, "series": ["The resistivity of Mg in place of an atom in conductors for wiring", "The resistivity of foreign atoms on the Ni site of NiSi", "The resistivity of foreign atoms on the Si site of NiSi"], "structures, in r²SCAN": {"crystal": {"primitive vectors, Å": [[0.0, -3.3428, 0.0], [-5.1118, 0.0, 0.0], [0.0, 0.0, -5.5733]], "atoms, Å": ["Ni -5.0729 -2.5071 -1.7332", "Ni -2.5949 -0.8357 -4.5198", "Ni -0.039 -0.8357 -3.8401", "Ni -2.517 -2.5071 -1.0535", "Si -4.1978 -2.5071 -5.1098", "Si -3.47 -0.8357 -2.3232", "Si -0.914 -0.8357 -0.4635", "Si -1.6419 -2.5071 -3.2501"], "supercell, in primitive vectors": [[-3, 2, 0], [-3, -2, 0], [3, 0, 2]]}, "Mg on the Ni site": {"place in the crystal, Å": [-5.073, -2.507, -1.733], "nearest atoms, from there": ["Mg 0.074 0 -0.152", "Si -1.01 1.736 1.391", "Si -1.01 -1.736 1.391", "Si -1.835 0 -1.687", "Si 0.923 0 2.317", "Si 1.74 -1.821 -0.654", "Si 1.74 1.821 -0.654", "Ni 2.532 0 0.644", "Ni -2.532 0 0.646", "Ni -0.065 1.694 -2.147", "Ni -0.065 -1.694 -2.147", "Ni 0.004 -3.271 0.014", "Ni 0.004 3.271 0.014", "Si 0.88 0 -3.378", "Si 3.423 0 -1.533", "Ni -0.085 -1.689 3.52", "Ni -0.085 1.689 3.52", "Si -3.504 1.682 -0.599", "Si -3.504 -1.682 -0.599", "Si -1.676 3.338 -1.503", "Si -1.676 -3.338 -1.503", "Ni 2.489 1.69 2.792", "Ni 2.489 -1.69 2.792", "Si 0.887 3.345 2.213", "Si 0.887 -3.345 2.213", "Ni 2.493 -1.687 -2.816", "Ni 2.493 1.687 -2.816"]}, "Mg on the Si site": {"place in the crystal, Å": [-4.198, -2.507, -5.11], "nearest atoms, from there": ["Mg 0.005 0 0.191", "Ni 1.754 0 -1.563", "Ni -0.909 0 -2.226", "Ni -1.049 1.863 1.336", "Ni -1.049 -1.863 1.336", "Ni 1.678 -1.799 0.597", "Ni 1.678 1.799 0.597", "Si -1.827 -1.688 -0.922", "Si -1.827 1.688 -0.922", "Si 2.529 0 1.769", "Si -2.524 0 1.819", "Si 0.706 1.643 -2.752", "Si 0.706 -1.643 -2.752", "Si 0.711 -1.695 2.738", "Si 0.711 1.695 2.738", "Si 0.003 -3.323 -0.03", "Si 0.003 3.323 -0.03", "Ni -0.868 0 3.335", "Ni -3.426 0 -1.515", "Si 3.3 1.671 -0.94", "Si 3.3 -1.671 -0.94", "Ni -3.526 1.687 0.596", "Ni -3.526 -1.687 0.596", "Ni 1.691 3.344 -1.531", "Ni 1.691 -3.344 -1.531", "Ni -0.877 3.361 -2.214", "Ni -0.877 -3.361 -2.214"]}}, "run_times": ["r²SCAN relaxation of the perfect crystal in our DFT code (8 atoms): 19 s on 8 vCPUs (AMD EPYC).", "r²SCAN relaxations from several starts, without symmetry, in our DFT code, 2 runs (64 atoms): 382 to 639 s each on 16 vCPUs (AMD EPYC, Intel Xeon 6975P-C).", "r²SCAN search for lower electronic states in our DFT code, 2 runs (64 atoms): 371 to 603 s each on 16 vCPUs (AMD EPYC, Intel Xeon 6975P-C).", "PBEsol stresses of the perfect crystal, for its volume, in our DFT code (8 atoms): 35 s on 8 vCPUs (AMD EPYC).", "PBEsol search for lower electronic states in our DFT code, 2 runs (64 atoms): 128 to 320 s each on 16 vCPUs (AMD EPYC, Intel Xeon).", "RPBE stresses of the perfect crystal, for its volume, in our DFT code (8 atoms): 35 s on 8 vCPUs (AMD EPYC).", "RPBE search for lower electronic states in our DFT code, 2 runs (64 atoms): 219 to 446 s each on 16 vCPUs (AMD EPYC, Intel Xeon).", "r²SCAN relaxation in our DFT code, 2 runs (192 atoms): 432 to 618 s each on 16 vCPUs (Intel Xeon).", "r²SCAN residual resistivity in our DFT code, 6 runs (64 to 192 atoms): 111 to 621 s each on 16 vCPUs (AMD EPYC, Intel Xeon).", "PBEsol residual resistivity in our DFT code, 2 runs (192 atoms): 298 to 401 s each on 16 vCPUs (AMD EPYC, Intel Xeon).", "RPBE residual resistivity in our DFT code, 2 runs (192 atoms): 506 to 602 s each on 16 vCPUs (AMD EPYC 9755, Intel Xeon 6975P-C).", "LAK stresses of the perfect crystal, for its volume, in our DFT code (8 atoms): 39 s on 8 vCPUs (AMD EPYC).", "LAK residual resistivity in our DFT code, 2 runs (192 atoms): 358 to 776 s each on 16 vCPUs (AMD EPYC, Intel Xeon 6975P-C).", "r²SCAN single point on the perfect supercell in our DFT code, 2 runs (64 to 192 atoms): 13 to 29 s each on 16 vCPUs (AMD EPYC).", "PBEsol single point on the perfect supercell in our DFT code (192 atoms): 24 s on 16 vCPUs (AMD EPYC).", "RPBE single point on the perfect supercell in our DFT code (192 atoms): 25 s on 16 vCPUs (AMD EPYC).", "r²SCAN stresses of the perfect crystal, for its volume, in our DFT code (8 atoms): 59 s on 8 vCPUs (AMD EPYC)."]}